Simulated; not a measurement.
{"formula": "Y2Fe5Co12", "space_group": "R-3m", "property": "magnetocrystalline anisotropy and orbital moments", "method": {"name": "r²SCAN with spin–orbit coupling, in the projected form, by second variation, summed by tetrahedra, without the spins' canting", "program": "dft", "known_error": "On 20 ferromagnetic metals in our tests, given their measured structures and orders, it had the measured easy direction for 16 and the anisotropy constant within a factor of two for 10, but another order can reverse its sign. r²SCAN has no unique form for spins that can tilt. On 60 random magnets with small cells, in the DFT code but with smearing, older PAW data and coarser k-meshes, the spin–orbit part in its multicollinear form, which we trust less, differed from the projected form's by a median of 21%, and had the other sign for 6."}, "notes": ["The anisotropy field is 2K/M, the magnetic hardness is √(K/μ₀M²), and the bound on the energy product is for a coercivity as large as that field.", "The anisotropy is for 0 K, and includes the dipolar energy. We haven't tested the orbital moments against measurements.", "An element's sites are numbered as they come in the structure.", "The remaining notes are on the crystal's structure and ground state.", "r²SCAN puts the magnetic metals Cr, Fe and Co too low in energy beside many of their compounds, so one that has been made can seem unstable, most of all where that element is among its competing phases.", "r²SCAN can give a metal moments that are too large, or that the real one lacks, and can choose the wrong order."], "structure": {"cell": {"a": 8.349, "c": 12.221}, "sites": [["Y", "6c", 0, 0, 0.3423], ["Fe", "6c", 0, 0, 0.0952], ["Fe", "9d", 0.5, 0, 0.5], ["Co", "18f", 0.2889, 0, 0], ["Co", "18h", 0.1664, 0.8336, 0.4906]], "relaxed_in": "r²SCAN", "starting_structure": "a calculated one from the Alexandria database"}, "values": {"anisotropy_constant_MJ_per_m3": 2.96, "anisotropy_energy_meV_per_magnetic_atom": 0.27, "easy_axis": "c", "direction_is_clear_of_the_k_point_error": true, "anisotropy_field_T": 4.8, "magnetic_hardness_parameter": 1.23, "bound_on_the_energy_product_kJ_per_m3": 485, "spin_magnetisation_T": 1.56, "orbital_moments_μB": {"spins along c": {"Y": -0.024, "Fe1": 0.078, "Fe2": 0.059, "Co1": 0.112, "Co2": 0.103}, "spins along a": {"Y": -0.021, "Fe1": 0.062, "Fe2": 0.053, "Co1": 0.091, "Co2": 0.089}}}, "ground_state": {"method": "r²SCAN", "program": "dft", "energy_above_hull_meV_per_atom": 85, "magnetic_order": "ferromagnetic"}, "notes_on_the_results": {"notes": ["Spin–orbit coupling is added to the collinear state by second variation. In r²SCAN the spin moments within atomic spheres are Y −0.31, Fe1 2.89, Fe2 2.77, Co1 1.88, Co2 1.89 μB. The magnetic atoms are taken to be those of Fe1, Fe2, Co1 and Co2.", "The easy axis is c. Spins at right angles to it, along a, cost 0.267 meV per magnetic atom more, so K = 2.96 MJ/m³, to within about 0.12 from the k-points and how they are summed.", "In meV per magnetic atom, the energy along a less that along c is made of +0.244 from spin–orbit coupling in second variation with smearing, +0.022 from removing the smearing and +0.001 from the dipolar fields between the atoms (without a sample's shape). Half the change in each element's spin–orbit energy is Y +0.002, Fe +0.024, Co +0.214. That splits what two elements cause together equally between them, and would add up to the first part if second order were exact.", "Orbital moments are means over a site's atoms, projected on orthogonalised (Löwdin) atomic orbitals, in second variation, and positive where parallel to the atom's spin.", "The dipolar part is summed over the spin density of the run without spin–orbit coupling. It leaves out each atom's field on itself, taking an atom to be all the points that lie nearest to it.", "In its projected form, r²SCAN sees the spin density only along the direction that is being tested, so a tilt of the spins away from that direction has no exchange field. Symmetry lets the spins cant when they lie along some of these directions. The projected form leaves out the energy of that canting, which can exceed the whole anisotropy, and reverse its sign.", "The finest k-mesh has 1,400 points. The directions' energies are summed on it by tetrahedra, which have no smearing but converge more slowly with the k-mesh. The density, the spin and orbital moments and the elements' shares have a Gaussian smearing of 0.1 eV. The PAW data and the cutoff, of 561 eV, are the defaults of the DFT code."]}, "run_times": {"this_property": ["r²SCAN single point (19 atoms, 175 k-points, spin-polarised): 65 s on 8 vCPUs (Intel Xeon).", "NumPy and SciPy, dipolar sum over the spin density: 18 s on 8 vCPUs (Intel Xeon).", "r²SCAN single point with force-theorem magnetic anisotropy, continued from the converged state (19 atoms, 175 k-points, 1,400-point k-mesh for the non-self-consistent bands, spin-polarised): 12 min on 8 vCPUs (Intel Xeon).", "Together these used 1.8 vCPU-hours."]}}